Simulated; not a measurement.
{"formula": "TiWGe", "space_group": "Pnma", "property": "electric field gradients and quadrupole couplings", "method": {"name": "r²SCAN", "program": "dft", "known_error": "In our tests on 74 crystals, 83 quadrupole couplings of various elements lay typically 10% from the measured ones, and within 25% four times in five, though small ones can be far off."}, "notes": ["The gradients are for atoms at rest. Vzz is the tensor's principal value of largest size. A coupling is the size of eQVzz/h, for the isotope's tabulated quadrupole moment Q (Stone, IAEA, INDC(NDS)-0833, 2021).", "Spin–orbit coupling is left out, which can move the gradients at and beside W. In our tests it moved some heavy elements' by next to nothing, and Bi's in Bi₂Se₃ by over half.", "We haven't compared a gradient at W with measurement, so the known error doesn't cover it."], "caution": "Some of these results are doubtful; see the notes after them.", "values": {"sites": {"Ti": {"Vzz_1e21_V_per_m2": 2.54, "asymmetry": 0.4, "Vzz_axis": "at 57° to its shortest bond (to Ge)", "isotope": "49Ti", "quadrupole_coupling_size_MHz": 15.1, "highest_NQR_line_MHz": 3.19}, "W": {"Vzz_1e21_V_per_m2": -19.3, "asymmetry": 0.08}, "Ge": {"Vzz_1e21_V_per_m2": -5.32, "asymmetry": 0.38, "isotope": "73Ge", "quadrupole_coupling_size_MHz": 25.2, "highest_NQR_line_MHz": 4.15}}}, "structure": {"cell": {"a": 6.78, "b": 3.408, "c": 8.212}, "sites": [["Ti", "4c", 0.0525, 0.25, 0.1686], ["W", "4c", 0.1317, 0.25, 0.5628], ["Ge", "4c", 0.2412, 0.25, 0.8596]], "relaxed_in": "r²SCAN", "starting_structure": "a calculated one from the Alexandria database"}, "ground_state": {"method": "r²SCAN", "program": "dft", "energy_above_hull_meV_per_atom": 61, "magnetic_order": "none"}, "notes_on_the_results": {"notes": ["At W and Ge, a coarser mesh of k-points may change the gradient by up to a quarter, or by 0.04 × 10²¹ V/m² where it is small."]}, "run_times": {"this_property": ["r²SCAN single point with electric field gradients, 2 runs (12 atoms): 9 s (480 k-points) and 17 s (980 k-points) on 16 vCPUs."]}}